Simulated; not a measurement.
{"material": "amorphous Nb₀.₉Hf₀.₁O₂.₁N₀.₂₃ on InAs", "family": "amorphous insulators on silicon, germanium and other cubic channels", "design": {"channel": "InAs", "host": "Nb", "guest": "Hf", "share": 0.1, "nitrogen": 0.1}, "what": "one periodic stack of amorphous Nb₀.₉Hf₀.₁O₂.₁N₀.₂₃ and InAs(001), with two interfaces", "formula": "Hf5In48Nb42As40N12O109", "method": "A stack is periodic, with two abrupt interfaces on InAs(001), and has no native oxide, interlayer, hydrogen or fixed charge. Both of the channel's faces end in In. The insulator has just enough extra anions to take the electrons of the faces' cut bonds. The insulator was melted and quenched between the faces by the learned potential PET-MAD, with every mass set to 25 u, under restraints that keep the channel whole, its back bonds free of anions, the anions apart and the film unpolarised. Then r²SCAN relaxed it for up to about eight steps at one k-point, with the channel's inner planes held, and lined up the two sides by the potentials at their atoms. The insulator's edges are medians over 6 cells of the glass alone, which PET-MAD quenched and r²SCAN relaxed. They are from PBE0 with 1/ε∞ of exact exchange, in one snapshot of PET-MAD's zero-point and 300 K vibrations. The channel's edges are HSE06's at r²SCAN's lattice, with the valence edge raised as spin–orbit coupling raises r²SCAN's. The code is our DFT code, but for the channel's lattice and spin–orbit shift and the glass's ε∞, which are VASP's.", "check_against_measurements": {"summary": "This method failed its check, against internal photoemission from one group on 12 channels and photoemission from seven groups on silicon. Between channels, a change in the insulator's conduction edge over the channel's valence edge was 0.68 eV off (root mean square), where 0.5 was allowed and predicting no change gives 0.70. A change of insulator was 0.69 eV off for electrons, against 0.64, and 0.87 for holes, against 0.92. Without silica, both were about twice as far off as predicting no change. Against internal photoemission, the conduction edges of insulators other than silica lay 0.5 eV too low on silicon, on average, and 0.5 eV too high on germanium. Barriers for holes were 0.7 eV too high on average, and Al₂O₃'s and HfO₂'s on silicon 0.9 to 2.3 eV too high. Nine of the alloy channels weren't compared, SiGe among them. The channel's gap, which the barrier for electrons subtracts, is unchecked, as are the density, the permittivity and the bonds.", "properties": {}}, "caveats": ["The potential feels no long-range field, and it sets where the ions near the interface end up, and so the interface's dipole. Melting eight pairs again in r²SCAN moved their mean barriers by up to 0.7 eV, and the standard errors leave that out.", "A stack has a gap if r²SCAN gives it over 0.3 eV at its one k-point. The others are averaged in, and the mean is unsound if they are the majority.", "By our own rule, a cell is partly crystallised if its cations' strongest Bragg peak is over half a perfect crystal's. Glassy ones have 0.15 to 0.4 of it, and some lie between.", "The hybrid's gaps of these glasses can miss those of real films by about 2 eV either way. Silica's is 9.9 eV against a measured 8.9 (Afanas'ev and Stesmans, 2000)."], "this_stack": {"electron_barrier_ev": 2.162, "hole_barrier_ev": 2.078, "r2scan_gap_at_one_k_point_ev": 1.083}, "mean_of_all_stacks": {"electron_barrier_ev": 1.987, "hole_barrier_ev": 2.255, "percent_with_a_gap": 90.0}, "partly_crystallised": false, "strongest_bragg_peak_of_the_cations": 0.333, "mean_atom_of_the_channel_faces": {"bonds_to_insulator_anions": 2.438, "bonds_to_insulator_cations": 0.125, "bonds_along_the_face": 0.0, "share_with_under_four_bonds": 0.0}, "largest_force_left_ev_angstrom": 0.511, "quench_ps": 13.8, "structure_from_learned_potential": {"lattice_angstrom": [[12.219, 0.0, 0.0], [0.0, 12.219, 0.0], [0.0, 0.0, 39.252]], "sites_fractional": [["In", 0.9738, 0.9617, 0.3868], ["In", 0.2541, 0.2988, 0.3962], ["In", 0.9882, 0.5066, 0.3831], ["In", 0.201, 0.7679, 0.3875], ["In", 0.4721, 0.9813, 0.3803], ["In", 0.7487, 0.3048, 0.398], ["In", 0.5166, 0.5466, 0.3889], ["In", 0.7459, 0.7499, 0.3941], ["As", 0.1201, 0.3745, 0.3504], ["As", 0.3604, 0.1389, 0.3523], ["As", 0.1088, 0.8831, 0.3411], ["As", 0.3602, 0.6377, 0.3527], ["As", 0.6186, 0.3904, 0.3517], ["As", 0.8636, 0.1362, 0.3608], ["As", 0.6267, 0.8703, 0.3507], ["As", 0.8576, 0.6296, 0.3485], ["In", 0.9931, 0.2404, 0.3135], ["In", 0.2564, 0.0079, 0.3101], ["In", 0.9902, 0.7411, 0.3086], ["In", 0.2543, 0.5021, 0.3119], ["In", 0.4978, 0.2483, 0.3127], ["In", 0.7502, 0.0048, 0.3136], ["In", 0.4958, 0.7462, 0.3117], ["In", 0.746, 0.4971, 0.3095], ["As", 0.125, 0.125, 0.2724], ["As", 0.375, 0.375, 0.2724], ["As", 0.125, 0.625, 0.2724], ["As", 0.375, 0.875, 0.2724], ["As", 0.625, 0.125, 0.2724], ["As", 0.875, 0.375, 0.2724], ["As", 0.625, 0.625, 0.2724], ["As", 0.875, 0.875, 0.2724], ["In", 0.0, 0.0, 0.2335], ["In", 0.25, 0.25, 0.2335], ["In", 0.0, 0.5, 0.2335], ["In", 0.25, 0.75, 0.2335], ["In", 0.5, 0.0, 0.2335], ["In", 0.75, 0.25, 0.2335], ["In", 0.5, 0.5, 0.2335], ["In", 0.75, 0.75, 0.2335], ["As", 0.125, 0.375, 0.1946], ["As", 0.375, 0.125, 0.1946], ["As", 0.125, 0.875, 0.1946], ["As", 0.375, 0.625, 0.1946], ["As", 0.625, 0.375, 0.1946], ["As", 0.875, 0.125, 0.1946], ["As", 0.625, 0.875, 0.1946], ["As", 0.875, 0.625, 0.1946], ["In", 0.0, 0.25, 0.1556], ["In", 0.25, 0.0, 0.1556], ["In", 0.0, 0.75, 0.1556], ["In", 0.25, 0.5, 0.1556], ["In", 0.5, 0.25, 0.1556], ["In", 0.75, 0.0, 0.1556], ["In", 0.5, 0.75, 0.1556], ["In", 0.75, 0.5, 0.1556], ["As", 0.125, 0.125, 0.1167], ["As", 0.375, 0.375, 0.1167], ["As", 0.125, 0.625, 0.1167], ["As", 0.375, 0.875, 0.1167], ["As", 0.625, 0.125, 0.1167], ["As", 0.875, 0.375, 0.1167], ["As", 0.625, 0.625, 0.1167], ["As", 0.875, 0.875, 0.1167], ["In", 0.9967, 0.0057, 0.0781], ["In", 0.2443, 0.2607, 0.0743], ["In", 0.9919, 0.508, 0.0793], ["In", 0.251, 0.7504, 0.0781], ["In", 0.5057, 0.9951, 0.0795], ["In", 0.7477, 0.2539, 0.075], ["In", 0.5094, 0.4879, 0.0755], ["In", 0.7531, 0.7483, 0.0771], ["As", 0.1172, 0.4031, 0.038], ["As", 0.3971, 0.1324, 0.0428], ["As", 0.1243, 0.8793, 0.0401], ["As", 0.3756, 0.6219, 0.0401], ["As", 0.6172, 0.3571, 0.0313], ["As", 0.8893, 0.1393, 0.0358], ["As", 0.6305, 0.8773, 0.0388], ["As", 0.8754, 0.6234, 0.0359], ["In", 0.986, 0.2955, 0.995], ["In", 0.2452, 0.0291, 0.0107], ["In", 0.0217, 0.738, 0.0008], ["In", 0.2443, 0.5269, 0.9948], ["In", 0.516, 0.1723, 0.9861], ["In", 0.7524, 0.0145, 0.0031], ["In", 0.506, 0.7422, 0.0029], ["In", 0.744, 0.4951, 0.9978], ["Nb", 0.8576, 0.5219, 0.4592], ["N", 0.9511, 0.2985, 0.6392], ["Nb", 0.4937, 0.3349, 0.4483], ["O", 0.4692, 0.3261, 0.7431], ["Nb", 0.2816, 0.568, 0.6944], ["O", 0.2447, 0.5508, 0.493], ["O", 0.6355, 0.2883, 0.4388], ["O", 0.2125, 0.1731, 0.5083], ["O", 0.8773, 0.3998, 0.9668], ["O", 0.223, 0.3986, 0.9612], ["N", 0.0109, 0.0069, 0.7352], ["O", 0.3539, 0.6054, 0.9535], ["Hf", 0.4263, 0.6706, 0.875], ["Nb", 0.8865, 0.2094, 0.8172], ["O", 0.4648, 0.7425, 0.463], ["O", 0.4636, 0.3502, 0.8912], ["O", 0.0995, 0.6127, 0.5525], ["Nb", 0.4179, 0.1993, 0.9026], ["Hf", 0.2432, 0.0157, 0.8225], ["Nb", 0.9818, 0.7954, 0.4508], ["Nb", 0.5075, 0.8629, 0.8051], ["O", 0.9516, 0.1751, 0.8596], ["O", 0.5182, 0.3065, 0.6759], ["Nb", 0.0573, 0.167, 0.7375], ["Nb", 0.9722, 0.1836, 0.9091], ["Nb", 0.8647, 0.4501, 0.9187], ["O", 0.2984, 0.9638, 0.4699], ["O", 0.558, 0.9372, 0.7668], ["Nb", 0.5927, 0.3292, 0.7164], ["O", 0.4934, 0.947, 0.4332], ["N", 0.2336, 0.6116, 0.645], ["Nb", 0.6108, 0.1323, 0.835], ["Nb", 0.2801, 0.7291, 0.9445], ["N", 0.3675, 0.1404, 0.7334], ["Nb", 0.7213, 0.433, 0.805], ["O", 0.1385, 0.5234, 0.7002], ["O", 0.6038, 0.4952, 0.7087], ["O", 0.3752, 0.0158, 0.9104], ["Hf", 0.6955, 0.0756, 0.9228], ["O", 0.7819, 0.9582, 0.9524], ["O", 0.9308, 0.5016, 0.6769], ["Hf", 0.2013, 0.0158, 0.9134], ["O", 0.686, 0.1427, 0.8748], ["O", 0.0457, 0.4979, 0.4585], ["O", 0.2647, 0.7116, 0.4366], ["O", 0.838, 0.1653, 0.926], ["O", 0.3403, 0.4105, 0.7876], ["O", 0.6087, 0.9755, 0.836], ["O", 0.0609, 0.2369, 0.9487], ["O", 0.1802, 0.8483, 0.9175], ["Nb", 0.6398, 0.6548, 0.9359], ["O", 0.1959, 0.8349, 0.7433], ["Nb", 0.6019, 0.3986, 0.8738], ["Nb", 0.8912, 0.3458, 0.6814], ["O", 0.9256, 0.799, 0.7749], ["O", 0.6223, 0.5104, 0.8428], ["Nb", 0.181, 0.5773, 0.443], ["Nb", 0.2882, 0.1208, 0.4697], ["O", 0.2582, 0.1987, 0.9098], ["O", 0.4219, 0.183, 0.4664], ["Nb", 0.3523, 0.8051, 0.7323], ["O", 0.9052, 0.5441, 0.5072], ["O", 0.2498, 0.6639, 0.8921], ["O", 0.9299, 0.8016, 0.9623], ["Nb", 0.585, 0.6358, 0.4687], ["O", 0.0844, 0.8741, 0.4234], ["O", 0.2006, 0.2118, 0.005], ["Nb", 0.0878, 0.3362, 0.6206], ["O", 0.6842, 0.379, 0.7638], ["O", 0.4068, 0.3361, 0.613], ["O", 0.8205, 0.7489, 0.8431], ["Nb", 0.3649, 0.4983, 0.5184], ["O", 0.3983, 0.7881, 0.9092], ["O", 0.5971, 0.9378, 0.9053], ["O", 0.5424, 0.5903, 0.903], ["Nb", 0.1979, 0.7794, 0.65], ["N", 0.7524, 0.7449, 0.9088], ["O", 0.9407, 0.8845, 0.4815], ["O", 0.676, 0.1339, 0.9738], ["O", 0.4983, 0.9974, 0.9718], ["O", 0.8738, 0.6576, 0.441], ["O", 0.745, 0.5449, 0.9439], ["O", 0.2859, 0.1612, 0.8021], ["O", 0.8734, 0.8466, 0.4118], ["Nb", 0.0561, 0.8935, 0.7601], ["Nb", 0.3726, 0.306, 0.6539], ["O", 0.1587, 0.6746, 0.974], ["O", 0.5084, 0.4885, 0.4392], ["O", 0.2056, 0.7626, 0.6005], ["O", 0.1689, 0.1104, 0.7033], ["O", 0.2083, 0.3143, 0.6498], ["Nb", 0.9032, 0.6514, 0.8742], ["O", 0.6738, 0.8075, 0.8064], ["Nb", 0.5079, 0.079, 0.7473], ["O", 0.7451, 0.3248, 0.6908], ["O", 0.3426, 0.868, 0.397], ["N", 0.1122, 0.2605, 0.5787], ["O", 0.3028, 0.3718, 0.5452], ["Nb", 0.3847, 0.5555, 0.7859], ["O", 0.5469, 0.1574, 0.9243], ["O", 0.2474, 0.463, 0.4225], ["Nb", 0.7942, 0.7274, 0.7888], ["O", 0.4664, 0.1552, 0.8591], ["O", 0.0915, 0.6304, 0.4048], ["O", 0.8301, 0.5223, 0.8698], ["O", 0.5655, 0.7844, 0.9521], ["O", 0.1116, 0.973, 0.7961], ["O", 0.3611, 0.1433, 0.6594], ["O", 0.7232, 0.7044, 0.7459], ["O", 0.412, 0.7703, 0.7787], ["Nb", 0.2997, 0.0506, 0.6918], ["O", 0.1956, 0.8396, 0.8442], ["O", 0.6138, 0.6165, 0.9842], ["N", 0.0866, 0.5012, 0.6144], ["N", 0.5329, 0.5639, 0.7756], ["O", 0.7953, 0.5761, 0.7962], ["Nb", 0.3818, 0.8552, 0.4445], ["N", 0.8477, 0.3561, 0.816], ["O", 0.3894, 0.24, 0.9571], ["O", 0.19, 0.0587, 0.8647], ["O", 0.4902, 0.5794, 0.5087], ["O", 0.626, 0.3095, 0.8348], ["O", 0.6795, 0.7221, 0.486], ["O", 0.5182, 0.1452, 0.7895], ["Nb", 0.0559, 0.5592, 0.5097], ["Nb", 0.2023, 0.6086, 0.5923], ["O", 0.419, 0.3112, 0.4088], ["O", 0.6075, 0.1606, 0.7231], ["O", 0.217, 0.1768, 0.4326], ["O", 0.7984, 0.9502, 0.8864], ["O", 0.9802, 0.8003, 0.8934], ["Nb", 0.5927, 0.6197, 0.735], ["Nb", 0.8601, 0.8525, 0.924], ["O", 0.0356, 0.0458, 0.9143], ["O", 0.313, 0.6022, 0.7429], ["O", 0.7132, 0.5122, 0.4679], ["N", 0.9697, 0.2538, 0.7124], ["Nb", 0.0587, 0.5738, 0.6594], ["O", 0.3195, 0.571, 0.565], ["N", 0.0547, 0.7308, 0.6591], ["O", 0.42, 0.3842, 0.4908], ["O", 0.5285, 0.7741, 0.8515], ["O", 0.3613, 0.4512, 0.6811], ["O", 0.6226, 0.657, 0.4171], ["Nb", 0.4723, 0.9175, 0.9338], ["O", 0.9596, 0.35, 0.9013], ["O", 0.238, 0.9265, 0.6639], ["O", 0.2202, 0.0632, 0.9608], ["O", 0.717, 0.3783, 0.9031], ["O", 0.3558, 0.8314, 0.9711], ["O", 0.3936, 0.9491, 0.8193], ["O", 0.0862, 0.4047, 0.5186], ["O", 0.0727, 0.6891, 0.4794], ["O", 0.1882, 0.2703, 0.7485], ["O", 0.7532, 0.1378, 0.8088], ["Nb", 0.2293, 0.2481, 0.9601], ["Hf", 0.6909, 0.8504, 0.8629], ["Nb", 0.1355, 0.7585, 0.8763], ["N", 0.3987, 0.94, 0.7183], ["O", 0.8672, 0.4238, 0.4188], ["Nb", 0.3254, 0.2556, 0.7668], ["O", 0.3009, 0.7347, 0.6894], ["O", 0.4921, 0.7149, 0.717], ["O", 0.9924, 0.1851, 0.7833], ["Nb", 0.1751, 0.2961, 0.5382], ["O", 0.0416, 0.6489, 0.853], ["O", 0.3683, 0.6063, 0.8313], ["O", 0.9458, 0.584, 0.9182]]}, "structure_after_r2scan": {"lattice_angstrom": [[12.219, 0.0, 0.0], [0.0, 12.219, 0.0], [0.0, 0.0, 39.252]], "sites_fractional": [["In", 0.975, 0.9563, 0.3885], ["In", 0.2558, 0.2935, 0.3965], ["In", 0.9907, 0.5027, 0.385], ["In", 0.1998, 0.7672, 0.3889], ["In", 0.4722, 0.9765, 0.3808], ["In", 0.7519, 0.299, 0.3977], ["In", 0.5176, 0.5424, 0.3892], ["In", 0.7463, 0.7461, 0.3944], ["As", 0.1211, 0.3724, 0.351], ["As", 0.3619, 0.1353, 0.353], ["As", 0.1086, 0.8824, 0.3419], ["As", 0.3606, 0.6361, 0.3537], ["As", 0.6206, 0.3882, 0.3519], ["As", 0.8654, 0.1317, 0.3615], ["As", 0.6272, 0.8678, 0.3506], ["As", 0.8605, 0.6262, 0.3497], ["In", 0.9929, 0.2402, 0.3139], ["In", 0.2553, 0.0069, 0.3105], ["In", 0.9899, 0.7406, 0.3094], ["In", 0.254, 0.5016, 0.3125], ["In", 0.4975, 0.2477, 0.3131], ["In", 0.75, 0.0037, 0.3138], ["In", 0.4945, 0.7443, 0.312], ["In", 0.7466, 0.4972, 0.3101], ["As", 0.125, 0.125, 0.2724], ["As", 0.375, 0.375, 0.2724], ["As", 0.125, 0.625, 0.2724], ["As", 0.375, 0.875, 0.2724], ["As", 0.625, 0.125, 0.2724], ["As", 0.875, 0.375, 0.2724], ["As", 0.625, 0.625, 0.2724], ["As", 0.875, 0.875, 0.2724], ["In", 0.0, 0.0, 0.2335], ["In", 0.25, 0.25, 0.2335], ["In", 0.0, 0.5, 0.2335], ["In", 0.25, 0.75, 0.2335], ["In", 0.5, 0.0, 0.2335], ["In", 0.75, 0.25, 0.2335], ["In", 0.5, 0.5, 0.2335], ["In", 0.75, 0.75, 0.2335], ["As", 0.125, 0.375, 0.1946], ["As", 0.375, 0.125, 0.1946], ["As", 0.125, 0.875, 0.1946], ["As", 0.375, 0.625, 0.1946], ["As", 0.625, 0.375, 0.1946], ["As", 0.875, 0.125, 0.1946], ["As", 0.625, 0.875, 0.1946], ["As", 0.875, 0.625, 0.1946], ["In", 0.0, 0.25, 0.1556], ["In", 0.25, 0.0, 0.1556], ["In", 0.0, 0.75, 0.1556], ["In", 0.25, 0.5, 0.1556], ["In", 0.5, 0.25, 0.1556], ["In", 0.75, 0.0, 0.1556], ["In", 0.5, 0.75, 0.1556], ["In", 0.75, 0.5, 0.1556], ["As", 0.125, 0.125, 0.1167], ["As", 0.375, 0.375, 0.1167], ["As", 0.125, 0.625, 0.1167], ["As", 0.375, 0.875, 0.1167], ["As", 0.625, 0.125, 0.1167], ["As", 0.875, 0.375, 0.1167], ["As", 0.625, 0.625, 0.1167], ["As", 0.875, 0.875, 0.1167], ["In", 0.0003, 0.0008, 0.0776], ["In", 0.2471, 0.2553, 0.0735], ["In", 0.9965, 0.5038, 0.0786], ["In", 0.2541, 0.7461, 0.0777], ["In", 0.5077, 0.9935, 0.0789], ["In", 0.748, 0.2516, 0.0751], ["In", 0.5094, 0.4877, 0.0755], ["In", 0.7569, 0.7442, 0.0771], ["As", 0.1187, 0.3931, 0.0374], ["As", 0.3958, 0.1253, 0.0409], ["As", 0.1241, 0.8701, 0.0396], ["As", 0.3729, 0.6145, 0.0388], ["As", 0.612, 0.3506, 0.0327], ["As", 0.8881, 0.1321, 0.0361], ["As", 0.6333, 0.8722, 0.0394], ["As", 0.8759, 0.6163, 0.0359], ["In", 0.9851, 0.2828, 0.9951], ["In", 0.2429, 0.0178, 0.0092], ["In", 0.0221, 0.7275, 0.0003], ["In", 0.243, 0.5116, 0.9926], ["In", 0.5089, 0.1492, 0.983], ["In", 0.7555, 0.0038, 0.0023], ["In", 0.5129, 0.7328, 0.0047], ["In", 0.7426, 0.4841, 0.9994], ["Nb", 0.8592, 0.5126, 0.4596], ["N", 0.9539, 0.2837, 0.6382], ["Nb", 0.4965, 0.3294, 0.4473], ["O", 0.4643, 0.2945, 0.7419], ["Nb", 0.2972, 0.5608, 0.6949], ["O", 0.2447, 0.5456, 0.4936], ["O", 0.6387, 0.285, 0.4381], ["O", 0.2256, 0.1641, 0.5089], ["O", 0.8688, 0.3836, 0.9687], ["O", 0.2151, 0.3786, 0.9607], ["N", 0.0071, 0.9846, 0.7386], ["O", 0.3516, 0.5912, 0.9544], ["Hf", 0.423, 0.6498, 0.8731], ["Nb", 0.8772, 0.1902, 0.8157], ["O", 0.4671, 0.7355, 0.4646], ["O", 0.4522, 0.3297, 0.8912], ["O", 0.0991, 0.5936, 0.554], ["Nb", 0.4068, 0.1772, 0.9019], ["Hf", 0.2223, 0.9613, 0.8176], ["Nb", 0.9823, 0.7832, 0.4514], ["Nb", 0.5105, 0.8453, 0.8025], ["O", 0.94, 0.162, 0.8586], ["O", 0.515, 0.2895, 0.6749], ["Nb", 0.0515, 0.1464, 0.737], ["Nb", 0.9632, 0.1667, 0.9077], ["Nb", 0.8479, 0.4269, 0.9201], ["O", 0.308, 0.9581, 0.4702], ["O", 0.5594, 0.9333, 0.7656], ["Nb", 0.5889, 0.3112, 0.7159], ["O", 0.5012, 0.9349, 0.4327], ["N", 0.2539, 0.611, 0.648], ["Nb", 0.6032, 0.1152, 0.8352], ["Nb", 0.2731, 0.7107, 0.942], ["N", 0.3659, 0.1108, 0.7318], ["Nb", 0.7062, 0.4091, 0.8042], ["O", 0.1474, 0.514, 0.702], ["O", 0.5949, 0.4797, 0.7113], ["O", 0.3707, 0.0017, 0.9111], ["Hf", 0.6871, 0.055, 0.9225], ["O", 0.7754, 0.9392, 0.9521], ["O", 0.9342, 0.4776, 0.6806], ["Hf", 0.1945, 0.9934, 0.9113], ["O", 0.6791, 0.1223, 0.8747], ["O", 0.05, 0.4903, 0.458], ["O", 0.2684, 0.7063, 0.4369], ["O", 0.8317, 0.1414, 0.9257], ["O", 0.3345, 0.3542, 0.794], ["O", 0.5944, 0.9581, 0.8363], ["O", 0.0506, 0.2168, 0.9486], ["O", 0.1707, 0.8267, 0.9144], ["Nb", 0.6335, 0.6371, 0.9361], ["O", 0.201, 0.8461, 0.7634], ["Nb", 0.5891, 0.3804, 0.8742], ["Nb", 0.888, 0.3248, 0.6803], ["O", 0.9081, 0.769, 0.7731], ["O", 0.6102, 0.4911, 0.843], ["Nb", 0.185, 0.5713, 0.4434], ["Nb", 0.2979, 0.1146, 0.4695], ["O", 0.2457, 0.1779, 0.908], ["O", 0.4309, 0.1781, 0.4654], ["Nb", 0.3289, 0.7882, 0.737], ["O", 0.9099, 0.5282, 0.5072], ["O", 0.2421, 0.6392, 0.8923], ["O", 0.9287, 0.7926, 0.9623], ["Nb", 0.5874, 0.6292, 0.469], ["O", 0.0837, 0.8673, 0.4247], ["O", 0.1904, 0.1927, 0.0036], ["Nb", 0.0935, 0.3186, 0.6215], ["O", 0.6754, 0.3536, 0.7627], ["O", 0.3918, 0.3191, 0.6139], ["O", 0.8059, 0.7213, 0.8435], ["Nb", 0.3679, 0.4917, 0.5181], ["O", 0.3912, 0.7692, 0.906], ["O", 0.5899, 0.916, 0.9053], ["O", 0.5346, 0.5724, 0.903], ["Nb", 0.1865, 0.7614, 0.6525], ["N", 0.746, 0.7232, 0.9098], ["O", 0.9349, 0.8681, 0.4823], ["O", 0.6721, 0.1184, 0.9735], ["O", 0.4969, 0.974, 0.9715], ["O", 0.8755, 0.6488, 0.4413], ["O", 0.7228, 0.5143, 0.9447], ["O", 0.2651, 0.107, 0.7968], ["O", 0.8743, 0.8409, 0.4123], ["Nb", 0.0371, 0.8738, 0.7664], ["Nb", 0.3668, 0.2849, 0.6552], ["O", 0.1532, 0.6584, 0.9724], ["O", 0.5102, 0.4846, 0.4395], ["O", 0.193, 0.7475, 0.6019], ["O", 0.162, 0.0858, 0.7027], ["O", 0.2006, 0.2882, 0.6541], ["Nb", 0.8869, 0.6269, 0.8753], ["O", 0.6745, 0.8033, 0.8065], ["Nb", 0.5123, 0.0717, 0.7475], ["O", 0.7406, 0.312, 0.6892], ["O", 0.3429, 0.8656, 0.3976], ["N", 0.1265, 0.2478, 0.5787], ["O", 0.3117, 0.3681, 0.5463], ["Nb", 0.3663, 0.5035, 0.789], ["O", 0.5394, 0.1391, 0.9243], ["O", 0.2497, 0.4564, 0.4228], ["Nb", 0.7778, 0.7033, 0.788], ["O", 0.4598, 0.1367, 0.859], ["O", 0.0927, 0.6277, 0.406], ["O", 0.8161, 0.4982, 0.8707], ["O", 0.5489, 0.7607, 0.9521], ["O", 0.0576, 0.9498, 0.8058], ["O", 0.3577, 0.1225, 0.6592], ["O", 0.6846, 0.6856, 0.7489], ["O", 0.4473, 0.7455, 0.7703], ["Nb", 0.2936, 0.0282, 0.6907], ["O", 0.1821, 0.7972, 0.8397], ["O", 0.6279, 0.6162, 0.9868], ["N", 0.1034, 0.4832, 0.6182], ["N", 0.5147, 0.5234, 0.7756], ["O", 0.7784, 0.5532, 0.7953], ["Nb", 0.3865, 0.8474, 0.4447], ["N", 0.834, 0.3363, 0.8161], ["O", 0.3779, 0.2168, 0.9555], ["O", 0.2074, 0.016, 0.8616], ["O", 0.4954, 0.568, 0.5093], ["O", 0.6142, 0.2901, 0.8349], ["O", 0.6828, 0.7129, 0.4869], ["O", 0.5046, 0.1355, 0.7899], ["Nb", 0.0606, 0.5462, 0.5101], ["Nb", 0.2031, 0.5971, 0.5933], ["O", 0.4223, 0.309, 0.4079], ["O", 0.6174, 0.1473, 0.7235], ["O", 0.2231, 0.1715, 0.4334], ["O", 0.7912, 0.929, 0.886], ["O", 0.9718, 0.7766, 0.8929], ["Nb", 0.5566, 0.5979, 0.737], ["Nb", 0.8558, 0.834, 0.9235], ["O", 0.0332, 0.0311, 0.9106], ["O", 0.2911, 0.5592, 0.752], ["O", 0.7152, 0.5041, 0.4684], ["N", 0.9613, 0.231, 0.7117], ["Nb", 0.0617, 0.5496, 0.6637], ["O", 0.3202, 0.5688, 0.5657], ["N", 0.0464, 0.7042, 0.6609], ["O", 0.4135, 0.3801, 0.4888], ["O", 0.5254, 0.7508, 0.8489], ["O", 0.3519, 0.4291, 0.6825], ["O", 0.624, 0.6529, 0.4179], ["Nb", 0.4621, 0.8972, 0.9333], ["O", 0.9487, 0.3321, 0.9028], ["O", 0.2348, 0.9081, 0.6623], ["O", 0.2119, 0.0435, 0.9591], ["O", 0.7034, 0.3533, 0.9034], ["O", 0.3404, 0.8234, 0.9665], ["O", 0.3802, 0.9055, 0.8149], ["O", 0.0935, 0.3928, 0.5186], ["O", 0.0745, 0.6789, 0.4805], ["O", 0.1829, 0.2422, 0.7481], ["O", 0.7424, 0.1186, 0.8081], ["Nb", 0.2177, 0.2278, 0.9582], ["Hf", 0.6827, 0.8319, 0.8625], ["Nb", 0.1249, 0.7281, 0.8752], ["N", 0.3848, 0.908, 0.7176], ["O", 0.87, 0.4168, 0.4189], ["Nb", 0.3165, 0.2157, 0.7677], ["O", 0.236, 0.7273, 0.7023], ["O", 0.4301, 0.6511, 0.7101], ["O", 0.9836, 0.171, 0.782], ["Nb", 0.1867, 0.2869, 0.5382], ["O", 0.0288, 0.6172, 0.8556], ["O", 0.3578, 0.5768, 0.8315], ["O", 0.9233, 0.5637, 0.9205]]}, "definitions": "The barrier for holes is the channel's valence edge less the insulator's, and that for electrons is the insulator's conduction edge less the channel's. By our own rule, the glass's valence edge passes over one filled level for every 20 anions, which in oxides usually puts it 0.2 to 0.7 eV under the highest, and with nitrogen can put it further. Its conduction edge passes over up to as many empty levels that are spread over fewer than ten atoms.", "run_times": ["r²SCAN and HSE06 on the channel's crystal in our DFT code (8 atoms): 52 s on 16 vCPUs (AMD EPYC).", "melt, quench and vibrations of the glass with PET-MAD, 6 runs (100 atoms): 1,738 to 2,160 s each on 4 vCPUs (AMD EPYC).", "r²SCAN relaxation of the glass in our DFT code, 6 runs (100 atoms): 207 to 495 s each on 16 vCPUs (AMD EPYC, Intel Xeon).", "levels of the glass in our DFT code, once with HSE06 and twice with dielectric-dependent PBE0, 6 runs (100 atoms): 319 to 639 s each on 16 vCPUs (AMD EPYC, Intel Xeon).", "melt and quench of the insulator on the channel with PET-MAD, 10 runs (256 atoms): 662 to 1,524 s each on 16 vCPUs (AMD EPYC, Intel Xeon).", "r²SCAN relaxation of the stack in our DFT code, 10 runs (256 atoms): 535 to 1,210 s each on 16 vCPUs (AMD EPYC, Intel Xeon)."]}